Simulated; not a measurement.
{"formula": "Np(SeO3)2", "space_group": "P2_1/c", "property": "electric field gradients and quadrupole couplings", "method": {"name": "r²SCAN+U (U = 1 eV on Np)", "program": "dft", "known_error": "In our tests on 74 crystals, none a known magnet or with a U, 83 quadrupole couplings lay typically 10% from the measured ones, but small ones can be far off, and in four salts with nearly degenerate d orbitals Fe's Mössbauer splittings were mostly 1.6 to 3 times too large."}, "notes": ["The gradients are for atoms at rest. Vzz is the tensor's principal value of largest size. A coupling is the size of eQVzz/h, for the isotope's tabulated quadrupole moment Q (Stone, IAEA, INDC(NDS)-0833, 2021). A site's number counts its element's sites in the structure's order.", "Spin–orbit coupling is left out, which can move the gradients at and beside Np. In our tests it moved some heavy elements' by next to nothing, and Bi's in Bi₂Se₃ by over half.", "The gradients are those of the magnetic state, whose order, uneven filling of the orbitals or slight distortion can give a site a gradient or an asymmetry that the structure's symmetry forbids. Where it makes a site's atoms differ, the largest is given. An NQR line leaves out the hyperfine field of that order, which would split it.", "The remaining notes are on the crystal's structure and ground state.", "The ground state's moments on neptunium are the spins alone, without the orbital moments that spin–orbit coupling brings. The real moments on neptunium, and their order, may be quite different, or they may vanish.", "r²SCAN+U can choose the wrong magnetic order, or give one to a crystal that really has none."], "caution": "The crystal's structure or ground state is in some doubt; see the notes after the results.", "structure": {"cell": {"a": 7.033, "b": 10.753, "c": 8.668, "beta": 125.64}, "sites": [["Np", "4e", 0.2453, 0.0976, 0.4893], ["Se", "4e", 0.1943, 0.7165, 0.9317], ["Se", "4e", 0.2857, 0.073, 0.072], ["O", "4e", 0.0089, 0.6021, 0.9159], ["O", "4e", 0.0516, 0.743, 0.2019], ["O", "4e", 0.1517, 0.0847, 0.1831], ["O", "4e", 0.3875, 0.6057, 0.957], ["O", "4e", 0.4129, 0.2173, 0.1222], ["O", "4e", 0.4707, 0.016, 0.782]], "relaxed_in": "r²SCAN+U (U = 1 eV on Np)", "starting_structure": "a measured one from the Crystallography Open Database"}, "values": {"sites": {"Np": {"Vzz_1e21_V_per_m2": null}, "Se1": {"Vzz_1e21_V_per_m2": -36.0, "asymmetry": 0.18}, "Se2": {"Vzz_1e21_V_per_m2": -36.4, "asymmetry": 0.07}, "O1": {"Vzz_1e21_V_per_m2": 13.2, "asymmetry": 0.23, "Vzz_axis": "towards a neighbouring Se", "isotope": "17O", "quadrupole_coupling_size_MHz": 8.14, "highest_NQR_line_MHz": 2.42}, "O2": {"Vzz_1e21_V_per_m2": 13.5, "asymmetry": 0.12, "Vzz_axis": "towards a neighbouring Se", "isotope": "17O", "quadrupole_coupling_size_MHz": 8.34, "highest_NQR_line_MHz": 2.49}, "O3": {"Vzz_1e21_V_per_m2": 14.0, "asymmetry": 0.1, "Vzz_axis": "towards a neighbouring Se", "isotope": "17O", "quadrupole_coupling_size_MHz": 8.69, "highest_NQR_line_MHz": 2.6}, "O4": {"Vzz_1e21_V_per_m2": 13.7, "asymmetry": 0.25, "Vzz_axis": "towards a neighbouring Se", "isotope": "17O", "quadrupole_coupling_size_MHz": 8.5, "highest_NQR_line_MHz": 2.52}, "O5": {"Vzz_1e21_V_per_m2": 13.1, "asymmetry": 0.02, "Vzz_axis": "towards a neighbouring Se", "isotope": "17O", "quadrupole_coupling_size_MHz": 8.12, "highest_NQR_line_MHz": 2.44}, "O6": {"Vzz_1e21_V_per_m2": 13.4, "asymmetry": 0.09, "Vzz_axis": "towards a neighbouring Se", "isotope": "17O", "quadrupole_coupling_size_MHz": 8.29, "highest_NQR_line_MHz": 2.48}}}, "ground_state": {"method": "r²SCAN+U", "program": "dft", "energy_above_hull_meV_per_atom": 0, "magnetic_order": "ferromagnetic", "kind_of_order_is_decided_in_this_method": false}, "notes_on_the_results": {"notes": ["In 10²¹ V/m², Vzz comes out as +18.6 (asymmetry 0.66) at Np. That isn't given as a value, since the f shell may be partly filled, and this calculation can't be relied on for which of its orbitals are filled.", "By Löwdin's projections, O2's p orbital along the axis of Vzz holds 1.39 electrons, and the two across it 1.77 each on average; O3's p orbital along the axis of Vzz holds 1.39 electrons, and the two across it 1.78 each on average; O4's p orbital along the axis of Vzz holds 1.39 electrons, and the two across it 1.76 each on average. These counts move charge from anions to cations, so they compare only between sites with like neighbours, and to about 0.03 electron. In our tests such counts followed large changes of a gradient, but not always those of about 10%.", "The remaining notes are on the crystal's structure and ground state.", "The magnetic order is undecided, since the lowest states are too close to rank with confidence.", "The gap depends on the order: in r²SCAN+U and on the same k-points, another state, with opposed spins and no net moment, has a gap that is 0.14 eV wider.", "The electrons with a U may settle in several states, and this is the lowest that a search found in this cell."]}, "run_times": {"this_property": ["r²SCAN+U single point with electric field gradients (36 atoms, 108 k-points, spin-polarised): 2.9 min on 16 vCPUs (AMD EPYC).", "r²SCAN+U single point (36 atoms, 108 k-points, spin-polarised): 3.7 min on 16 vCPUs (AMD EPYC).", "Together these used 1.8 vCPU-hours."]}}